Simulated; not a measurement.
{"formula": "Ca2RhPd", "space_group": "P4/mmm", "property": "relaxed structure and formation energy", "method": {"name": "r²SCAN", "program": "dft", "known_error": "On alloys and other crystals with few anions or none in our tests, it missed measured formation enthalpies by 0.05 eV per atom and volumes by 1.5% on average. Its competing phases and elements may have used any of our builds. Put on one zero, their energies agreed within 0.13 meV per atom in nine of ten, but about one magnetic run in fifty ended in another state."}, "notes": ["A learned potential took the relaxation's first steps, and DFT finished it. No distortion of lower symmetry was looked for, except any that an order of spins or orbitals brings, so the crystal may be unstable against one.", "The hull is built from a list of measured and predicted phases of these elements, in the same method. Most of those were relaxed by a learned potential and then loosely by DFT, which in a few left the potential's cell as it was.", "In our tests the cohesive energies of 22 transition metals missed by 0.4 eV per atom on average, and a compound carries its elements' errors in proportion.", "The states at the Fermi level are averaged over about 0.1 eV.", "The formation energy is relative to fcc Ca, fcc Rh and fcc Pd (ferromagnetic in r²SCAN, unlike the real metal; the moments lower that metal by about 10 meV per Pd atom)."], "values": {"formation_energy_eV_per_atom": -0.474, "energy_above_hull_meV_per_atom": 83, "cohesive_energy_eV_per_atom": 3.9, "band_gap_eV": 0.0, "states_at_fermi_level_per_eV_per_atom": 0.33, "unenhanced_sommerfeld_coefficient_mJ_per_K2_per_mol_of_atoms": 0.78, "density_g_per_cm3": 5.89, "volume_Å3_per_atom": 20.39, "magnetic_order": "none", "dimensions_of_bonding": 3, "is_polar": false, "nearest_neighbours_Å": {"Ca–Pd": 2.98, "Ca–Rh": 2.98}, "neighbours": {"Ca": "4 Rh at 2.98 Å, 4 Pd at 2.98 Å and 6 Ca (4 at 3.43 and 2 at 3.47 Å)", "Rh": "8 Ca at 2.98 Å, 4 Pd at 3.43 Å and 2 Rh at 3.47 Å", "Pd": "8 Ca at 2.98 Å, 4 Rh at 3.43 Å and 2 Pd at 3.47 Å"}, "lowest_mixture_of_other_formulas": [{"formula": "Ca3Pd2", "space_group": "R-3", "share_of_atoms": 0.625, "formation_energy_eV_per_atom": -0.621, "structure_is_from": "the Materials Project"}, {"formula": "CaRh2", "space_group": "P6_3/mmc", "share_of_atoms": 0.375, "formation_energy_eV_per_atom": -0.448, "structure_is_by_analogy": true}], "energy_above_that_mixture_meV_per_atom": 83}, "structure": {"cell": {"a": 4.845, "c": 3.474}, "sites": [["Ca", "2e", 0, 0.5, 0.5], ["Rh", "1a", 0, 0, 0], ["Pd", "1c", 0.5, 0.5, 0]], "relaxed_in": "r²SCAN", "before_relaxation": {"source": "a calculated one from the Alexandria database", "space_group": "P4/mmm", "cell": {"a": 4.863, "c": 3.53}, "sites": [["Ca", "2e", 0, 0.5, 0.5], ["Rh", "1a", 0, 0, 0], ["Pd", "1c", 0.5, 0.5, 0]]}}, "notes_on_the_results": {"notes": ["Another structure of this formula, one built by analogy with a form of Mg₂RhPd, in space group Fm-3m, lies 6 meV per atom above the crystal.", "No lower state came from starting with parallel or opposed spins."]}, "run_times": {"relaxation_and_ground_state": ["The learned potential PET-MAD, first guess at the structure, which DFT may not use (4 atoms): 9 s on 4 vCPUs (Intel Xeon).", "r²SCAN single point, 10 runs: from 4 s (4 atoms, 350 k-points, light settings) to 26 s (8 atoms, 192 k-points, spin-polarised, light settings) on 4 vCPUs (Intel Xeon), summing to 2.2 min.", "r²SCAN relaxation (4 atoms, 448 k-points, 4 steps): 20 s on 4 vCPUs (Intel Xeon).", "r²SCAN relaxation (4 atoms, 2,560 k-points, 5 steps): 23 s on 16 vCPUs (Intel Xeon).", "r²SCAN single point with band energies (4 atoms, 512 k-points, bands at 250 k-points): 9 s on 4 vCPUs (Intel Xeon).", "Together these used 18 vCPU-minutes."]}}